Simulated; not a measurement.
{"formula": "Cr3NiRh6", "space_group": "P2_1/m", "property": "orbital make-up of the electronic states", "method": {"name": "r²SCAN, with Löwdin's projections of the states", "program": "our DFT code", "known_error": "In our tests on 61 crystals, our DFT code and VASP agreed within 0.05 eV on a centre and 1 point on a share nine times in ten, but another choice of orbitals often changes a share by 10 to 60% of itself, and typically moves a centre by 0.1 eV, or by 0.3 for an early metal's d and 0.7 for a metal's p."}, "notes": ["Our DFT code projects the states on free atoms' orbitals, made orthogonal by Löwdin's method, and our own script averages over energy, so counts and shares are approximate.", "A shell's centre is the mean energy of the middle 80% of its filled states, over all its element's atoms, and its marks are the means around their 10% and 90% points. Its count includes its share of the bonds, so a formally empty shell has one too.", "Energies are from the Fermi level, and states are counted down to −12 eV, or −17 for Cr 3d. A shell may have gaps between its marks, so its centre is a mean and needn't be a level. Weight in a distant band can pull a mark far out, and the centre too.", "Densities of states are of both spins, and are converged to about 5%, except beside narrow peaks and in dips. Those at the Fermi level are averaged over about 0.1 eV, so beside a steep edge they take in its tail.", "The rest of the states lies in shells that aren't named, such as most elements' outer s, or in no orbital, as between the atoms. Most metals' empty p shells aren't projected on, so their neighbours' counts and shares take in part of that weight.", "The remaining notes are on the crystal's structure and ground state.", "r²SCAN puts the magnetic metals Cr, Fe and Co too low in energy beside many of their compounds, so one that has been made can seem unstable, most of all where that element is among its competing phases.", "r²SCAN can give a metal moments that are too large, or that the real one lacks, and can choose the wrong order."], "values": {"filled_shells": {"Cr 3d": {"electrons_per_atom": 4.9, "centre_eV": -2.2, "lower_mark_eV": -4.8, "upper_mark_eV": -0.5}, "Ni 3d": {"electrons_per_atom": 8.8, "centre_eV": -1.83, "lower_mark_eV": -3.9, "upper_mark_eV": -0.5}, "Rh 4d": {"electrons_per_atom": 8.2, "centre_eV": -3.14, "lower_mark_eV": -5.2, "upper_mark_eV": -0.9}}, "states_at_the_fermi_level_per_eV_per_atom": 0.92, "mean_states_per_eV_per_atom_in_ranges_from_the_fermi_level": {"−1.5 to 0 eV": 1.33, "−0.3 to 0 eV": 1.0, "0 to 0.3 eV": 0.98, "0 to 1.5 eV": 0.83}, "shares_at_the_fermi_level_percent": {"Rh 4d": 52, "Cr 3d": 28, "Ni 3d": 12, "the rest": 8}, "states_at_the_fermi_level_per_eV_per_atom_of_its_element": {"Cr 3d": 0.86, "Ni 3d": 1.11, "Rh 4d": 0.8}}, "structure": {"cell": {"a": 7.099, "b": 4.264, "c": 9.297, "beta": 110.07}, "sites": [["Cr", "2e", 0.0998, 0.25, 0.2315], ["Cr", "2e", 0.2958, 0.25, 0.0286], ["Cr", "2e", 0.6872, 0.25, 0.6281], ["Ni", "2e", 0.9014, 0.25, 0.4345], ["Rh", "2e", 0.0864, 0.25, 0.7216], ["Rh", "2e", 0.2865, 0.25, 0.5295], ["Rh", "2e", 0.5014, 0.25, 0.3324], ["Rh", "2e", 0.5001, 0.25, 0.8355], ["Rh", "2e", 0.7073, 0.25, 0.1379], ["Rh", "2e", 0.8973, 0.25, 0.9318]], "relaxed_in": "r²SCAN", "starting_structure": "a calculated one from the Alexandria database"}, "ground_state": {"method": "r²SCAN", "program": "our DFT code", "energy_above_hull_meV_per_atom": 37, "magnetic_order": "antiferromagnetic"}, "notes_on_the_results": {"notes": ["Within 1.5 eV of the Fermi level the density of states, per eV and atom and averaged over about 0.1 eV, is highest (1.62) at −1.45 eV. Within 1.5 eV of the Fermi level it is lowest (0.30) at +1.35 eV."]}, "run_times": {"this_property": ["Our DFT code, r²SCAN single point with density of states (40 atoms, 96 k-points, 640-point k-mesh for the density of states, spin-polarised): 17 min on 16 vCPUs (Intel Xeon)."]}}